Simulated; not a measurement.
{"formula": "RhPt2B", "space_group": "Pmmn", "property": "optical response and colour of a metal", "method": {"name": "r²SCAN", "program": "dft", "known_error": "In our tests on 21 metals, its reflectance near 633 nm missed the measured one by 4 percentage points in the median, but by 19 to 28 in copper, TiN and AuAl₂, and in an earlier test by 38 in VN."}, "notes": ["The spectrum is that of independent particles, without local fields or spin–orbit coupling. The free electrons' damping isn't calculated, but taken as 0.1 eV. The transitions between bands are smeared by 0.1 eV, and their lifetimes, which would smooth peaks and dips, are left out.", "A reflectance is a flat surface's at normal incidence, and the colour is that of its mirror reflection in daylight. They and ε are means over polarisations. The film is free-standing and has that mean ε, and the sunlight is AM1.5G. The sphere is far smaller than the wavelength, and a value for a range is a mean over photon energy.", "The lowest plasmon is taken as the first energy at which ε₁ rises through zero with an ε₂ under 2, or under 5 if that zero is sharp."], "values": {"unscreened_plasma_energy_of_free_electrons_eV": 5.11, "least_unscreened_plasma_energy_over_polarisations_eV": 3.9, "polarisation_of_plasmon_and_onset": "along a", "lowest_plasmon_eV": null, "interband_onset_eV": null, "reflectance_percent": {"450 nm": 52, "550 nm": 59, "633 nm": 66, "650 nm": 67}, "permittivity_at_633_nm": {"ε1": -11, "ε2": 17}, "interband_ε2": {"0.5 eV": 106, "0.75 eV": 88, "1 eV": 58, "1.25 eV": 39, "1.5 eV": 28, "2 eV": 16, "3 eV": 11, "5 eV": 7.1}, "plasmonic_quality_−ε1/ε2_at_633_nm": 0.64, "colour_CIELAB": {"L*": 82, "a*": 1, "b*": 8, "C*": 8}, "sunlight_absorbed_by_an_opaque_piece_percent": 32, "daylight_through_a_10_nm_film_percent": 27, "width_of_hyperbolic_range_eV": 0.0, "absorption_of_a_small_sphere_in_water_um2_per_um3": {"400 to 700 nm": 19, "700 to 1350 nm": 3.3}, "mean_interband_ε2_from_800_to_2500_nm": 62}, "structure": {"origin_choice": 2, "cell": {"a": 2.791, "b": 7.785, "c": 4.81}, "sites": [["Rh", "2a", 0.25, 0.25, 0.2368], ["Pt", "4e", 0.25, 0.0676, 0.7328], ["B", "2b", 0.25, 0.75, 0.086]], "relaxed_in": "r²SCAN", "starting_structure": "a calculated one from the Alexandria database"}, "ground_state": {"method": "r²SCAN", "program": "dft", "energy_above_hull_meV_per_atom": 73, "magnetic_order": "none"}, "notes_on_the_results": {"notes": ["The free electrons' plasma energy is 5.11 eV (6.7 along a, 4.2 along b and 3.9 along c). The plasmon is given for light polarised along a, where the crystal conducts best. That polarisation's ε₁ first rises through zero at 5.67 eV, but with an ε₂ of 6.3 that is too damped to count as a plasmon. That polarisation has no plasmon up to 24 eV.", "For light polarised along a, the ε₂ of the transitions between bands is already over 1 at 0.3 eV, the lowest energy that is looked at, so no onset is given.", "The absorption of a small sphere of it in water has no strong, clear peak between 0.5 and 5 eV, but rises to 61 μm² per μm³ by 5 eV. The sphere's plasmon needs ε₁ near −3.5 and a small ε₂.", "From 6.18 eV to 8 eV, the highest that is looked at, ε₁ is negative for one polarisation and positive for another, and that is the widest of several such stretches. But to count as hyperbolic it has to be larger in size than ε₂ in both, and no such range is 0.05 eV wide. Within that stretch it comes nearest at 7.09 eV, where ε is −0.52 + 6.1i along a, 0.61 + 7.0i along b and −0.35 + 6.6i along c."]}, "run_times": {"this_property": ["r²SCAN single point with independent-particle optics (8 atoms, 528 k-points, 264-point k-mesh for the optics, 124 bands, k·p interpolation between the k-points): 87 s on 4 vCPUs (Intel Xeon)."]}}